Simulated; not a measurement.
{"formula": "Ga4Sb3As", "space_group": "P-43m", "property": "electric field gradients and quadrupole couplings", "method": {"name": "r²SCAN+rVV10", "program": "dft", "known_error": "In our tests on 74 crystals, 83 quadrupole couplings of various elements lay typically 10% from the measured ones, and within 25% four times in five, though small ones can be far off."}, "notes": ["The gradients are for atoms at rest. Vzz is the tensor's principal value of largest size. A coupling is the size of eQVzz/h, for the isotope's tabulated quadrupole moment Q (Stone, IAEA, INDC(NDS)-0833, 2021).", "Spin–orbit coupling is left out, which can move the gradients at and beside Sb. In our tests it moved some heavy elements' by next to nothing, and Bi's in Bi₂Se₃ by over half.", "The remaining notes are on the crystal's structure and ground state.", "With spin–orbit coupling a gap in r²SCAN+rVV10 is usually too narrow, so it needn't be nearer the real one than the gap without."], "caution": "The crystal's structure or ground state is in some doubt; see the notes after the results.", "values": {"sites": {"Ga": {"Vzz_1e21_V_per_m2": 0.84, "asymmetry": 0.0, "isotope": "69Ga", "quadrupole_coupling_size_MHz": 3.49, "highest_NQR_line_MHz": 1.74}, "Sb": {"Vzz_1e21_V_per_m2": -2.65, "asymmetry": 0.0, "Vzz_axis": "along ⟨100⟩", "isotope": "121Sb", "quadrupole_coupling_size_MHz": 34.8, "highest_NQR_line_MHz": 10.4}, "As": {"Vzz_1e21_V_per_m2": 0.0}}}, "structure": {"cell": {"a": 5.993}, "sites": [["Ga", "4e", 0.241, 0.241, 0.241], ["Sb", "3c", 0, 0.5, 0.5], ["As", "1a", 0, 0, 0]], "relaxed_in": "r²SCAN+rVV10", "starting_structure": "an ordered model of a disordered alloy, made by putting other elements into a structure from the Materials Project or the Crystallography Open Database and relaxing it with the learned potential PET-OMat"}, "ground_state": {"method": "r²SCAN+rVV10", "program": "dft", "energy_above_hull_meV_per_atom": 24, "magnetic_order": "none"}, "notes_on_the_results": {"notes": ["Among the atoms of Sb, Vzz lies along 3 different directions.", "By Löwdin's projections, Sb's p orbital along the axis of Vzz holds 1.14 electrons, and the two across it 1.12 each on average. These counts move charge from anions to cations, so they compare only between sites with like neighbours, and to about 0.03 electron. In our tests an imbalance of under 0.2 electron followed the gradient poorly.", "The remaining notes are on the crystal's structure and ground state.", "In r²SCAN+rVV10, a gap as narrow as this crystal's is often half the real one, or less."]}, "run_times": {"this_property": ["r²SCAN+rVV10 single point with electric field gradients (8 atoms, 256 k-points): 6 s on 4 vCPUs (AMD EPYC).", "r²SCAN+rVV10 single point (8 atoms, 256 k-points): 9 s on 4 vCPUs (AMD EPYC).", "Together these used 60 vCPU-seconds."]}}